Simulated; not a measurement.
{"formula": "MgCu3Si2", "space_group": "Immm", "property": "Bader charges", "method": {"name": "r²SCAN, with Bader's analysis of the density", "program": "our DFT code", "known_error": "In our tests on over 100 crystals, our DFT code's and VASP's mean charges of an element differed by 0.01 e in the median, and by about 0.3 e at most, in perchlorates, where our DFT code's match a calculation with all the electrons."}, "notes": ["Sites are numbered by element in the order of the structure's list, and are given only where an element's atoms differ by 0.05 e or more.", "A Bader charge is not an oxidation state: in a salt it's usually smaller, and in an alloy it also counts how the atoms share the space.", "Our own script averages the atoms' charges, and gives any maximum of the density on a bond between two like atoms of a non-metal or metalloid to those atoms.", "Electrons between the atoms, as in an electride, count as an atom's unless the density has a maximum there."], "values": {"mean_charges_e": {"Mg": 1.64, "Cu": -0.29, "Si": -0.39}, "charges_of_unlike_sites_e": {"Si1": -0.54, "Si2": -0.23}, "mean_basin_volumes_Å3": {"Mg": 5.5, "Cu": 14.5, "Si": 17.3}}, "structure": {"cell": {"a": 3.989, "b": 7.038, "c": 11.903}, "sites": [["Mg", "4i", 0, 0, 0.1326], ["Cu", "4g", 0, 0.3302, 0], ["Cu", "8l", 0, 0.1998, 0.3182], ["Si", "4h", 0, 0.3349, 0.5], ["Si", "4j", 0.5, 0, 0.314]], "relaxed_in": "r²SCAN", "starting_structure": "a calculated one from the Alexandria database"}, "ground_state": {"method": "r²SCAN", "program": "our DFT code", "energy_above_hull_meV_per_atom": 97, "magnetic_order": "none"}, "run_times": {"this_property": ["Our DFT code, r²SCAN single point with Bader charges (12 atoms, 540 k-points): 25 s on 4 vCPUs (AMD EPYC)."]}}